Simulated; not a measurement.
{"material": "amorphous SiO₂/largely crystalline HfO₂ with an oxide layer of 50% B and 50% Lu", "family": "dipole layers between amorphous silica and largely crystalline hafnia", "design": {"dopant": "B", "codopant": "Lu", "share": 50}, "added_cations_1e14_per_cm2": {"B": 3.63, "Lu": 3.63}, "method": "Learned potentials made this structure. NEP89 quenched the two films, and PET-MAD relaxed them, and then, with every mass set to 25 u, melted the middle of the stack at 5000 K, held it at 3200 K for 4.5 ps, cooled it to 1400 K in 9 ps and then to 100 K, and relaxed it. r²SCAN at 500 eV (PAW, Γ point, dipole correction) then relaxed it for up to 12 steps, towards 0.12 eV/Å. Atoms tagged 0 stayed where the potentials put them, and those tagged 2 moved as one body. The undoped stacks' and crystalline oxides' values were calculated beforehand in the DFT code, with the same PAW files. A threshold shift is the vacuum step of a blank, which is the same stack with a layer of HfO₂, less this stack's.", "check_against_measurements": "This method missed its check: for six elements, differences between mean shifts were 0.32 V off, where 0.25 was allowed and predicting no change gives 0.44. That supports a large change's direction, and not its size. The other quantities are unchecked. No measured shift was compared for B. No measured shift was compared for Lu.", "limits": "There is no silicon channel, gate metal or fixed charge, and the layer was put at the interface by hand. The potentials have no explicit long-range electrostatics. PET-MAD's energies favour large dipoles more than r²SCAN's do, so it probably exaggerates differences between layers. The slab's free faces can set its gap. The melt's height is fixed by an assumed volume for each oxide, which the added thickness mostly repeats.", "note": "This is one small glass. Its step scatters from glass to glass by 0.6 to 1.2 V, depending on the layer, so only the mean of many is a prediction. A state's shares are as the DFT code divides it among the atoms, and another division would give other shares.", "zero_of_the_shifts": "The blank only adds HfO₂ to HfO₂, which should shift nothing, yet its vacuum step lies 0.26 ± 0.05 V from that of the stack with no layer, for an unknown cause. So the zero of these shifts is unsure by about that much, and those from the blank were mostly more negative than the measured ones. This layer's mean shift is negative from the blank and positive from the stack with no layer, so the calculation doesn't show which way it moves a threshold.", "threshold_shift_of_all_cells_V": {"mean": -0.141, "standard_error": 0.079, "cells": 125, "mean_from_the_stack_with_no_layer": 0.133}, "r2SCAN": {"vacuum_step_hafnia_less_silica_eV": -0.422, "slab_gap_eV": 4.335, "highest_filled_state_shares": {"O": 0.95, "Si": 0.0, "Hf": 0.05, "Lu": 0.0, "B": 0.0}, "lowest_empty_state_shares": {"O": 0.43, "Si": 0.01, "Hf": 0.54, "Lu": 0.01, "B": 0.01}, "threshold_shift_V": -1.258, "largest_force_left_eV_per_angstrom": 0.047, "dopants": {"B": {"effective_coordination_number": 2.95, "oxygen_bond_angstrom": 1.367, "share_of_its_oxygens_on_Si": 0.42, "share_of_its_oxygens_on_Hf": 0.58}, "Lu": {"effective_coordination_number": 4.66, "oxygen_bond_angstrom": 2.179, "share_of_its_oxygens_on_Si": 0.68, "share_of_its_oxygens_on_Hf": 0.53}}, "Si_O_Si_bridges": 40, "oxygens_on_one_Si": 16, "O_O_bonds": 0}, "structure_from_the_learned_potentials": {"cell_angstrom": [10.5, 10.5, 29.0], "elements": "O O Si O O Si O Si Si O O O Si O O O O O O O O O O Si O O O O O Si Si O Si Si O O O O Si O O O O Si Si O Si Si Si O O Si Si O Si O O O Si O O O Si O Si O O Si O O O Si O O Hf O O O Hf O Hf O O O O O O Hf O O Hf O O O O O Hf O Hf O Hf O Hf O Hf Hf O Hf Hf Hf O Hf O O Hf O O Hf O Hf O Hf O O O O O O O O Hf Hf O Hf O O O O Hf O Hf O O O O O O Lu Lu B Lu O B O O B O O O Lu O B O O", "tags": "10111001000001111011110001100110010111100010001010000010110100100001101012122121121112211211112112221122221222212121212211221221111211122221121211111111111111111111", "positions_angstrom": [[7.839, 8.983, 11.568], [4.267, 9.809, 8.79], [3.214, 3.036, 10.083], [2.402, 1.063, 12.7], [3.046, 3.332, 11.671], [1.011, 0.326, 6.743], [6.202, 9.382, 6.87], [6.81, 8.092, 12.579], [4.406, 6.244, 7.211], [1.91, 1.123, 5.641], [3.037, 5.492, 7.602], [6.726, 3.792, 5.182], [10.164, 8.204, 6.63], [1.125, 6.676, 10.02], [5.645, 1.804, 13.237], [0.254, 10.164, 12.711], [9.507, 4.044, 10.844], [7.624, 4.59, 7.6], [2.172, 9.791, 10.693], [5.389, 8.746, 12.901], [4.551, 3.861, 9.774], [3.171, 1.451, 9.8], [8.337, 10.475, 7.86], [10.288, 6.881, 9.171], [7.386, 8.302, 8.908], [1.95, 3.795, 9.347], [7.727, 7.533, 13.719], [5.408, 3.419, 7.464], [9.9, 5.67, 8.165], [1.844, 10.087, 12.305], [4.241, 9.194, 13.971], [10.489, 1.35, 7.448], [3.357, 1.663, 6.168], [1.506, 6.458, 11.618], [8.288, 2.269, 6.528], [0.688, 7.476, 12.553], [0.85, 4.993, 12.028], [8.572, 1.725, 16.734], [7.746, 7.838, 10.377], [9.252, 4.658, 5.678], [2.946, 2.609, 7.449], [0.332, 9.541, 6.017], [4.445, 8.355, 15.343], [2.288, 4.052, 7.777], [7.985, 3.82, 6.21], [8.599, 2.178, 9.164], [8.222, 3.19, 10.359], [4.647, 9.438, 7.249], [2.834, 10.439, 9.334], [0.233, 6.815, 5.995], [1.908, 10.267, 7.967], [6.268, 4.406, 8.453], [8.918, 1.454, 7.766], [4.84, 5.424, 5.846], [2.092, 2.62, 12.762], [10.433, 8.205, 8.244], [3.107, 6.326, 11.696], [7.0, 4.166, 9.91], [7.622, 9.087, 7.523], [9.093, 6.997, 10.276], [4.16, 0.255, 6.396], [5.475, 5.844, 8.42], [6.729, 2.986, 12.912], [4.175, 7.852, 7.002], [10.364, 5.351, 6.633], [8.543, 8.26, 6.47], [1.026, 4.237, 6.776], [2.476, 4.39, 15.325], [2.694, 0.403, 16.765], [4.233, 2.712, 5.252], [7.723, 2.347, 11.68], [5.255, 3.833, 5.867], [5.536, 4.081, 20.163], [6.727, 0.73, 23.758], [7.108, 2.577, 19.697], [6.73, 4.229, 23.768], [1.476, 0.727, 23.758], [0.651, 8.789, 17.717], [2.772, 9.47, 23.389], [0.392, 5.963, 18.021], [6.526, 5.996, 19.628], [9.498, 2.477, 21.999], [5.49, 0.828, 20.196], [8.762, 4.291, 16.589], [8.068, 4.381, 19.667], [9.169, 7.729, 23.81], [6.776, 5.976, 21.806], [1.555, 2.73, 19.75], [6.176, 2.9, 17.923], [6.772, 9.479, 21.801], [9.739, 5.898, 19.559], [0.655, 0.735, 20.082], [7.876, 0.711, 19.284], [5.749, 7.826, 20.139], [6.776, 2.486, 21.804], [2.759, 5.969, 15.016], [7.629, 0.092, 16.353], [1.524, 5.973, 21.806], [2.774, 2.473, 23.392], [6.728, 7.73, 23.76], [6.514, 9.798, 19.633], [10.444, 8.005, 15.664], [8.024, 9.476, 23.385], [4.244, 9.472, 21.999], [0.11, 0.727, 22.285], [8.025, 2.475, 23.389], [4.494, 0.2, 14.489], [8.024, 5.976, 23.391], [2.773, 5.971, 23.394], [0.109, 7.726, 22.285], [3.918, 7.723, 23.816], [4.328, 3.847, 18.441], [3.922, 4.222, 23.818], [7.844, 2.955, 14.098], [5.358, 7.724, 22.288], [0.149, 7.701, 20.205], [4.247, 5.974, 22.006], [1.219, 9.368, 19.653], [1.476, 7.723, 23.761], [0.113, 4.227, 22.289], [3.272, 1.939, 18.511], [1.331, 6.731, 16.541], [9.169, 0.724, 23.81], [9.496, 9.477, 21.993], [3.53, 4.106, 16.534], [3.917, 0.718, 23.812], [1.527, 2.483, 21.805], [6.154, 1.444, 15.558], [0.138, 4.069, 20.141], [3.087, 9.405, 19.115], [3.844, 9.345, 17.309], [5.363, 4.226, 22.292], [2.532, 3.306, 14.148], [7.099, 3.419, 16.071], [3.032, 7.464, 17.226], [4.249, 2.476, 22.005], [1.522, 9.474, 21.802], [9.172, 4.224, 23.812], [5.358, 0.724, 22.286], [6.023, 4.848, 15.418], [10.218, 2.97, 16.427], [1.48, 4.226, 23.767], [8.881, 9.23, 17.062], [9.497, 5.976, 22.002], [0.495, 2.725, 12.196], [6.0, 4.324, 12.534], [1.153, 2.123, 17.666], [4.892, 5.407, 11.204], [4.679, 6.249, 16.064], [2.414, 1.456, 17.556], [9.36, 1.348, 13.38], [0.081, 2.097, 14.787], [5.435, 1.171, 14.425], [2.794, 9.125, 13.244], [0.978, 4.592, 15.921], [10.103, 8.742, 16.852], [8.406, 10.302, 14.522], [5.237, 5.7, 18.088], [5.871, 9.708, 17.626], [9.69, 8.437, 13.64], [6.517, 7.055, 11.215], [0.106, 3.964, 11.648], [8.134, 6.91, 19.007], [2.818, 4.204, 19.609]]}, "structure_after_r2SCAN": {"cell_angstrom": [10.5, 10.5, 29.0], "elements": "O O Si O O Si O Si Si O O O Si O O O O O O O O O O Si O O O O O Si Si O Si Si O O O O Si O O O O Si Si O Si Si Si O O Si Si O Si O O O Si O O O Si O Si O O Si O O O Si O O Hf O O O Hf O Hf O O O O O O Hf O O Hf O O O O O Hf O Hf O Hf O Hf O Hf Hf O Hf Hf Hf O Hf O O Hf O O Hf O Hf O Hf O O O O O O O O Hf Hf O Hf O O O O Hf O Hf O O O O O O Lu Lu B Lu O B O O B O O O Lu O B O O", "tags": "10111001000001111011110001100110010111100010001010000010110100100001101012122121121112211211112112221122221222212121212211221221111211122221121211111111111111111111", "positions_angstrom": [[7.811, 8.948, 11.571], [4.267, 9.809, 8.79], [3.222, 3.003, 10.075], [2.406, 0.969, 12.643], [3.064, 3.268, 11.664], [1.011, 0.326, 6.743], [6.202, 9.382, 6.87], [6.82, 7.997, 12.562], [4.406, 6.244, 7.211], [1.91, 1.123, 5.641], [3.037, 5.492, 7.602], [6.726, 3.792, 5.182], [10.164, 8.204, 6.63], [1.134, 6.652, 9.997], [5.656, 1.796, 13.224], [0.261, 10.058, 12.669], [9.53, 4.016, 10.841], [7.624, 4.59, 7.6], [2.174, 9.714, 10.665], [5.374, 8.584, 12.869], [4.573, 3.807, 9.76], [3.145, 1.424, 9.788], [8.337, 10.475, 7.86], [10.288, 6.881, 9.171], [7.386, 8.302, 8.908], [1.966, 3.788, 9.346], [7.745, 7.409, 13.681], [5.408, 3.419, 7.464], [9.9, 5.67, 8.165], [1.851, 9.988, 12.281], [4.248, 9.082, 13.944], [10.489, 1.35, 7.448], [3.357, 1.663, 6.168], [1.531, 6.407, 11.587], [8.288, 2.269, 6.528], [0.708, 7.403, 12.532], [0.906, 4.932, 11.992], [8.669, 1.523, 16.689], [7.751, 7.819, 10.367], [9.252, 4.658, 5.678], [2.946, 2.609, 7.449], [0.332, 9.541, 6.017], [4.465, 8.235, 15.306], [2.288, 4.052, 7.777], [7.985, 3.82, 6.21], [8.599, 2.178, 9.164], [8.23, 3.189, 10.36], [4.647, 9.438, 7.249], [2.829, 10.41, 9.336], [0.233, 6.815, 5.995], [1.908, 10.267, 7.967], [6.268, 4.406, 8.453], [8.918, 1.454, 7.766], [4.84, 5.424, 5.846], [2.113, 2.524, 12.742], [10.433, 8.205, 8.244], [3.133, 6.3, 11.648], [7.014, 4.174, 9.903], [7.622, 9.087, 7.523], [9.102, 6.992, 10.273], [4.16, 0.255, 6.396], [5.475, 5.844, 8.42], [6.768, 2.948, 12.91], [4.175, 7.852, 7.002], [10.364, 5.351, 6.633], [8.543, 8.26, 6.47], [1.026, 4.237, 6.776], [2.563, 4.228, 15.318], [2.77, 0.184, 16.7], [4.233, 2.712, 5.252], [7.721, 2.32, 11.648], [5.255, 3.833, 5.867], [5.657, 3.844, 20.124], [6.847, 0.493, 23.721], [7.226, 2.349, 19.669], [6.85, 3.992, 23.731], [1.596, 0.491, 23.722], [0.706, 8.608, 17.682], [2.892, 9.233, 23.352], [0.489, 5.786, 17.991], [6.64, 5.775, 19.607], [9.618, 2.24, 21.962], [5.615, 0.586, 20.154], [8.865, 4.098, 16.554], [8.19, 4.137, 19.627], [9.289, 7.492, 23.774], [6.896, 5.739, 21.769], [1.676, 2.499, 19.718], [6.279, 2.676, 17.889], [6.892, 9.242, 21.764], [9.856, 5.674, 19.539], [0.753, 0.507, 20.05], [7.993, 0.482, 19.232], [5.861, 7.594, 20.098], [6.896, 2.249, 21.767], [2.849, 5.798, 14.984], [7.689, -0.087, 16.326], [1.644, 5.737, 21.769], [2.894, 2.236, 23.355], [6.848, 7.494, 23.723], [6.644, 9.563, 19.603], [10.511, 7.812, 15.628], [8.144, 9.239, 23.348], [4.364, 9.235, 21.962], [0.23, 0.49, 22.248], [8.145, 2.238, 23.352], [4.548, 0.099, 14.367], [8.145, 5.739, 23.354], [2.893, 5.734, 23.357], [0.229, 7.489, 22.248], [4.037, 7.486, 23.779], [4.441, 3.63, 18.413], [4.042, 3.985, 23.781], [7.905, 2.843, 14.068], [5.478, 7.487, 22.252], [0.255, 7.472, 20.172], [4.367, 5.737, 21.969], [1.301, 9.146, 19.628], [1.596, 7.486, 23.724], [0.233, 3.99, 22.252], [3.383, 1.726, 18.424], [1.417, 6.559, 16.519], [9.289, 0.487, 23.773], [9.616, 9.241, 21.956], [3.63, 3.945, 16.51], [4.037, 0.481, 23.775], [1.647, 2.246, 21.768], [6.234, 1.264, 15.499], [0.269, 3.833, 20.086], [3.168, 9.225, 19.095], [3.927, 9.16, 17.305], [5.483, 3.989, 22.256], [2.598, 3.15, 14.138], [7.192, 3.241, 16.064], [3.123, 7.266, 17.222], [4.369, 2.239, 21.968], [1.642, 9.238, 21.765], [9.292, 3.988, 23.775], [5.478, 0.487, 22.249], [6.109, 4.66, 15.404], [10.314, 2.769, 16.398], [1.6, 3.989, 23.73], [8.929, 9.024, 16.992], [9.617, 5.74, 21.965], [0.515, 2.671, 12.175], [6.075, 4.31, 12.535], [1.242, 1.898, 17.619], [4.92, 5.351, 11.195], [4.77, 6.075, 16.057], [2.499, 1.239, 17.496], [9.384, 1.242, 13.33], [0.141, 1.947, 14.727], [5.488, 1.07, 14.368], [2.794, 9.034, 13.228], [1.073, 4.404, 15.927], [10.161, 8.543, 16.813], [8.473, 10.158, 14.476], [5.347, 5.482, 18.061], [5.959, 9.501, 17.594], [9.703, 8.336, 13.657], [6.554, 6.982, 11.182], [0.14, 3.914, 11.632], [8.252, 6.687, 19.0], [2.961, 3.952, 19.622]]}, "run_times": ["melt and quench of 2 cells with the learned potential PET-MAD, 64 runs (164 atoms): 3,859 to 5,714 s each on 4 vCPUs (AMD EPYC, Intel Xeon).", "r²SCAN relaxation, 127 runs (164 atoms): 118 to 786 s each on 16 vCPUs (AMD EPYC, Intel Xeon).", "HSE06 single point, 4 runs (164 atoms): 453 to 815 s each on 16 vCPUs (AMD EPYC, Intel Xeon)."]}